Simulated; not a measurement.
{"material": "amorphous Al₂Mg₂O₅ on monolayer MoTe₂", "family": "amorphous insulators on monolayer channels", "design": {"channel": "MoTe2", "host": "Al", "guest": "Mg", "share": 0.5, "nitrogen": 0}, "what": "one periodic stack of amorphous Al₂Mg₂O₅ and monolayer MoTe₂, with two interfaces", "formula": "Al38Mg38Mo12H8O99Te24", "method": "A stack is periodic, with one perfect trigonal prismatic sheet of 12 formula units between the two faces of a film of the insulator. The film was melted and quenched alone by the learned potential PET-MAD, with every mass set to 25 u, and four hydrogens on each face, which extra anions balance (two H₂O in an oxide). Restraints kept it within 21 Å, the anions apart, and each hydrogen on an anion near its face. That potential, with D3's dispersion, laid the sheet on the film and set the stack's height. Then r²SCAN+rVV10 relaxed its atoms for up to about eight steps at Γ, and r²SCAN at one other k-point lined up the sheet and the film's middle by the potentials at their atoms. The insulator's edges are medians over 6 cells of the glass alone, which PET-MAD quenched and r²SCAN relaxed. They are from PBE0 with 1/ε∞ of exact exchange, in one snapshot of PET-MAD's zero-point and 300 K vibrations. The sheet is cut from the 2H crystal, as r²SCAN+rVV10 relaxes that. Its edges are the free sheet's in HSE06, each moved as spin–orbit coupling moves r²SCAN's. The code is our DFT code, but for the crystal, the spin–orbit shifts and the glass's ε∞, which are VASP's.", "check_against_measurements": {"summary": "This method failed its check, against 20 barriers for holes by photoemission on MoS₂ and WS₂ of one or more layers. A change of insulator was 1.31 eV off (root mean square), where 0.5 was allowed and predicting no change gives 1.28. The values were 1.0 eV off, and the worst, one each of TiO₂ and ZnO, 2.5 eV. Three changes of channel on silica were 0.95 eV off, against 0.57. Six conduction edges by internal photoemission were from 0.4 eV too low to 1.4 eV too high. These figures are from before hydrogen was tethered to the anions in the melt. The channel's gap, which the barrier for electrons subtracts, is unchecked, as are the density, the permittivity and the bonds.", "properties": {}}, "caveats": ["The barriers rest on the dipoles of the film's faces, which the potential and the assumed amount of hydrogen set, and the standard errors leave that out. The potential feels no long-range field, and nothing keeps a film unpolarised. So a stack's barriers are for the film's middle, between faces whose own can differ by 2 eV. An insulator that is grown on a sheet may meet it quite differently, and its screening of the sheet's gap isn't included.", "A stack has a gap if r²SCAN gives it over 0.3 eV at its one k-point. The others are averaged in, and the mean is unsound if they are the majority.", "By our own rule, a cell is partly crystallised if its cations' strongest Bragg peak is over half a perfect crystal's. Glassy ones have 0.15 to 0.4 of it, and some lie between.", "The hybrid's gaps of these glasses can miss those of real films by about 2 eV either way. Silica's is 9.9 eV against a measured 8.9 (Afanas'ev and Stesmans, 2000).", "The quick quench leaves defects in some films, such as molecules of water, or silicon with under four anions."], "this_stack": {"electron_barrier_ev": 2.018, "hole_barrier_ev": 3.202, "r2scan_gap_at_one_k_point_ev": 1.518}, "mean_of_all_stacks": {"electron_barrier_ev": 2.152, "hole_barrier_ev": 3.067, "percent_with_a_gap": 100.0}, "partly_crystallised": false, "strongest_bragg_peak_of_the_cations": 0.255, "closest_pair_across_without_hydrogen": {"atoms": "Te–O", "angstrom": 2.97}, "hydrogens_on_no_anion": 0, "oxygens_with_two_or_more_hydrogens": 0, "quench_ps": 14.4, "structure_from_learned_potential": {"lattice_angstrom": [[12.271, 0.0, 0.0], [-6.135, 10.627, 0.0], [0.0, 0.0, 25.848]], "sites_fractional": [["Mo", 0.191, 0.695, 0.0592], ["Te", 0.8607, 0.3587, 0.9932], ["Te", 0.8592, 0.3615, 0.1287], ["Mo", 0.3592, 0.0284, 0.0591], ["Te", 0.0238, 0.6928, 0.9895], ["Te", 0.0263, 0.6957, 0.1299], ["Mo", 0.1922, 0.1937, 0.0596], ["Te", 0.8589, 0.861, 0.9903], ["Te", 0.8592, 0.8607, 0.1291], ["Mo", 0.359, 0.5261, 0.0595], ["Te", 0.0259, 0.1937, 0.9903], ["Te", 0.0259, 0.1914, 0.13], ["Mo", 0.5243, 0.8606, 0.0587], ["Te", 0.1911, 0.5256, 0.9906], ["Te", 0.1936, 0.5293, 0.1282], ["Mo", 0.526, 0.361, 0.061], ["Te", 0.1915, 0.027, 0.9893], ["Te", 0.1924, 0.0266, 0.1286], ["Mo", 0.6926, 0.695, 0.06], ["Te", 0.3597, 0.3599, 0.9902], ["Te", 0.3581, 0.359, 0.1291], ["Mo", 0.8588, 0.0274, 0.0599], ["Te", 0.5249, 0.693, 0.9899], ["Te", 0.5252, 0.6939, 0.1282], ["Mo", 0.6905, 0.1924, 0.0613], ["Te", 0.3575, 0.8607, 0.9894], ["Te", 0.3588, 0.862, 0.1279], ["Mo", 0.8596, 0.5295, 0.0607], ["Te", 0.5273, 0.1959, 0.9908], ["Te", 0.5236, 0.1927, 0.1302], ["Mo", 0.0254, 0.8599, 0.0595], ["Te", 0.691, 0.5279, 0.992], ["Te", 0.6925, 0.5292, 0.1303], ["Mo", 0.0274, 0.3587, 0.0612], ["Te", 0.692, 0.0281, 0.9903], ["Te", 0.6903, 0.0251, 0.129], ["O", 0.7252, 0.2314, 0.7086], ["O", 0.5312, 0.0474, 0.7701], ["O", 0.1448, 0.2061, 0.378], ["O", 0.7889, 0.0505, 0.5245], ["Al", 0.7087, 0.3426, 0.3251], ["Mg", 0.8681, 0.3869, 0.2424], ["Al", 0.0727, 0.344, 0.6285], ["Mg", 0.71, 0.1555, 0.7803], ["Mg", 0.5394, 0.0827, 0.6974], ["O", 0.342, 0.9996, 0.6867], ["Al", 0.0446, 0.7469, 0.5926], ["Al", 0.2963, 0.3387, 0.6882], ["O", 0.1802, 0.7887, 0.4412], ["O", 0.368, 0.9973, 0.4836], ["O", 0.0261, 0.5355, 0.2686], ["Al", 0.6932, 0.9423, 0.6441], ["Al", 0.4196, 0.4719, 0.2969], ["Al", 0.4527, 0.5952, 0.748], ["Mg", 0.3461, 0.861, 0.4054], ["O", 0.8434, 0.3275, 0.3354], ["O", 0.5707, 0.2418, 0.4486], ["Al", 0.1217, 0.798, 0.8046], ["Mg", 0.0305, 0.1761, 0.7459], ["Mg", 0.5431, 0.3897, 0.408], ["O", 0.3599, 0.6286, 0.4346], ["O", 0.0756, 0.6348, 0.8118], ["Mg", 0.2245, 0.1112, 0.7393], ["O", 0.7687, 0.8462, 0.8078], ["O", 0.9883, 0.2648, 0.5702], ["O", 0.9636, 0.1855, 0.3276], ["Al", 0.8382, 0.1027, 0.4585], ["Al", 0.9824, 0.0813, 0.3697], ["Al", 0.1965, 0.9033, 0.4857], ["Mg", 0.6033, 0.5202, 0.6913], ["Al", 0.6283, 0.5001, 0.7947], ["O", 0.2938, 0.7213, 0.2404], ["O", 0.0731, 0.5226, 0.4839], ["O", 0.6975, 0.4561, 0.3629], ["O", 0.3273, 0.5563, 0.7893], ["O", 0.4035, 0.0356, 0.3872], ["O", 0.005, 0.6025, 0.375], ["O", 0.1066, 0.8116, 0.7352], ["Mg", 0.1884, 0.2131, 0.4535], ["Mg", 0.3089, 0.3894, 0.8125], ["O", 0.1561, 0.8307, 0.2931], ["Mg", 0.3943, 0.5192, 0.4785], ["O", 0.9326, 0.7566, 0.6334], ["Mg", 0.5962, 0.0929, 0.3882], ["Mg", 0.9241, 0.9019, 0.6821], ["O", 0.4218, 0.9702, 0.2843], ["O", 0.7816, 0.599, 0.8206], ["O", 0.3044, 0.202, 0.6673], ["O", 0.2002, 0.0519, 0.477], ["Mg", 0.6803, 0.2615, 0.8641], ["O", 0.9904, 0.9567, 0.3434], ["Mg", 0.2551, 0.6798, 0.7903], ["O", 0.4271, 0.4875, 0.6956], ["O", 0.2648, 0.3224, 0.298], ["O", 0.7807, 0.345, 0.7985], ["Mg", 0.9374, 0.4787, 0.6368], ["O", 0.7325, 0.1527, 0.4403], ["Al", 0.3742, 0.1192, 0.6424], ["O", 0.6624, 0.8373, 0.5918], ["O", 0.3336, 0.0531, 0.5809], ["O", 0.5865, 0.5651, 0.2744], ["O", 0.2584, 0.2654, 0.8678], ["O", 0.1088, 0.8363, 0.5391], ["Al", 0.4081, 0.0291, 0.8101], ["O", 0.1635, 0.46, 0.3526], ["Al", 0.5276, 0.4249, 0.5308], ["O", 0.4832, 0.4081, 0.8232], ["O", 0.5605, 0.8518, 0.2438], ["O", 0.6396, 0.7841, 0.4828], ["O", 0.0092, 0.1062, 0.8192], ["Al", 0.6467, 0.2805, 0.5948], ["Al", 0.3108, 0.6048, 0.369], ["Al", 0.758, 0.3808, 0.7341], ["O", 0.4574, 0.3892, 0.3446], ["O", 0.2952, 0.7372, 0.3491], ["O", 0.6063, 0.6142, 0.7591], ["O", 0.4495, 0.5057, 0.5553], ["O", 0.3956, 0.2731, 0.5287], ["O", 0.7743, 0.6959, 0.5349], ["O", 0.7326, 0.1093, 0.8524], ["Mg", 0.3949, 0.2305, 0.846], ["O", 0.0628, 0.0553, 0.7061], ["Al", 0.7064, 0.5415, 0.2975], ["Al", 0.4012, 0.1281, 0.4416], ["O", 0.2889, 0.862, 0.8147], ["Al", 0.8274, 0.1872, 0.3083], ["O", 0.5776, 0.1968, 0.3286], ["Mg", 0.0052, 0.67, 0.3014], ["O", 0.3017, 0.7504, 0.7133], ["Mg", 0.1897, 0.5365, 0.2468], ["O", 0.3593, 0.5286, 0.2394], ["O", 0.7386, 0.4291, 0.2669], ["Mg", 0.8302, 0.8005, 0.3539], ["O", 0.6299, 0.1623, 0.5472], ["O", 0.8413, 0.3306, 0.5119], ["Al", 0.2702, 0.1188, 0.5387], ["O", 0.3156, 0.0971, 0.7939], ["O", 0.8319, 0.0088, 0.4051], ["O", 0.2948, 0.1166, 0.316], ["O", 0.8481, 0.7636, 0.7364], ["Al", 0.308, 0.2498, 0.3507], ["O", 0.6391, 0.4201, 0.7382], ["Al", 0.0598, 0.6308, 0.4397], ["Al", 0.6523, 0.8935, 0.5314], ["O", 0.9956, 0.2724, 0.6855], ["Al", 0.4548, 0.7946, 0.6895], ["O", 0.8342, 0.1123, 0.7513], ["Al", 0.7052, 0.6823, 0.4754], ["O", 0.9383, 0.5778, 0.5749], ["O", 0.422, 0.5995, 0.3308], ["O", 0.9051, 0.5793, 0.4662], ["Al", 0.128, 0.3146, 0.3213], ["Al", 0.2901, 0.8153, 0.2915], ["O", 0.8016, 0.3214, 0.6111], ["O", 0.4092, 0.6876, 0.6379], ["O", 0.6685, 0.6225, 0.6322], ["Mg", 0.9767, 0.0954, 0.5479], ["Mg", 0.8275, 0.025, 0.8174], ["Mg", 0.8421, 0.595, 0.3983], ["Mg", 0.8085, 0.8033, 0.5951], ["O", 0.224, 0.2856, 0.7486], ["Mg", 0.4914, 0.7869, 0.4592], ["O", 0.6456, 0.4091, 0.5641], ["O", 0.8505, 0.6748, 0.3139], ["Al", 0.8606, 0.7656, 0.8063], ["Al", 0.8168, 0.207, 0.572], ["O", 0.5092, 0.8856, 0.5222], ["Mg", 0.0707, 0.3605, 0.4973], ["Mg", 0.2828, 0.343, 0.5616], ["Mg", 0.7735, 0.5821, 0.5866], ["O", 0.693, 0.0539, 0.3324], ["O", 0.2103, 0.3356, 0.6323], ["Mg", 0.6025, 0.0277, 0.2635], ["O", 0.787, 0.7101, 0.4184], ["O", 0.69, 0.819, 0.3352], ["Mg", 0.5258, 0.6414, 0.6078], ["Mg", 0.457, 0.0022, 0.5461], ["Al", 0.6887, 0.233, 0.4842], ["Mg", 0.11, 0.113, 0.6352], ["Mg", 0.1322, 0.9672, 0.3098], ["Al", 0.8336, 0.183, 0.6912], ["O", 0.0773, 0.3514, 0.2574], ["Mg", 0.941, 0.6894, 0.705], ["Al", 0.4185, 0.0873, 0.3221], ["Al", 0.7018, 0.7852, 0.7447], ["Al", 0.2298, 0.841, 0.6943], ["O", 0.5349, 0.759, 0.7363], ["O", 0.1602, 0.7554, 0.636], ["O", 0.5405, 0.906, 0.4036], ["Al", 0.9311, 0.4987, 0.5154], ["O", 0.1594, 0.1545, 0.5626], ["O", 0.0117, 0.8338, 0.8303], ["O", 0.5569, 0.9444, 0.6655], ["Mg", 0.2374, 0.6478, 0.6395], ["O", 0.7721, 0.1932, 0.247], ["O", 0.7958, 0.4266, 0.8929], ["O", 0.4989, 0.149, 0.8602], ["O", 0.9389, 0.9819, 0.6077], ["O", 0.5666, 0.5092, 0.4693], ["O", 0.0971, 0.4929, 0.6243], ["O", 0.7557, 0.8848, 0.6895], ["Al", 0.6787, 0.9281, 0.3711], ["O", 0.3585, 0.2363, 0.4171], ["O", 0.783, 0.1037, 0.6295], ["Mg", 0.8951, 0.5208, 0.8308], ["O", 0.8783, 0.5095, 0.7004], ["Mg", 0.5639, 0.7158, 0.2868], ["Mg", 0.0135, 0.4706, 0.3402], ["O", 0.0001, 0.1793, 0.4708], ["O", 0.2344, 0.3716, 0.4923], ["O", 0.5374, 0.2041, 0.643], ["H", 0.3625, 0.4893, 0.2077], ["H", 0.5896, 0.8483, 0.2096], ["H", 0.0746, 0.2927, 0.2319], ["H", 0.3823, 0.7505, 0.2332], ["H", 0.7699, 0.475, 0.9133], ["H", 0.6566, 0.0437, 0.8679], ["H", 0.0368, 0.046, 0.8252], ["H", 0.1706, 0.2026, 0.8655]]}, "structure_after_r2scan": {"lattice_angstrom": [[12.271, 0.0, 0.0], [-6.135, 10.627, 0.0], [0.0, 0.0, 25.848]], "sites_fractional": [["Mo", 0.2427, 0.7269, 0.0555], ["Te", 0.913, 0.3894, 0.988], ["Te", 0.9102, 0.3905, 0.1262], ["Mo", 0.4124, 0.0574, 0.0559], ["Te", 0.076, 0.723, 0.9851], ["Te", 0.0786, 0.7253, 0.1268], ["Mo", 0.2444, 0.2245, 0.0561], ["Te", 0.9104, 0.8911, 0.9863], ["Te", 0.9126, 0.8911, 0.1271], ["Mo", 0.4125, 0.5557, 0.0566], ["Te", 0.0775, 0.2231, 0.9864], ["Te", 0.079, 0.222, 0.127], ["Mo", 0.5739, 0.8869, 0.0563], ["Te", 0.2431, 0.5555, 0.9878], ["Te", 0.2428, 0.5588, 0.1238], ["Mo", 0.5771, 0.3893, 0.0575], ["Te", 0.244, 0.0568, 0.9865], ["Te", 0.2439, 0.056, 0.125], ["Mo", 0.7447, 0.7282, 0.0574], ["Te", 0.4122, 0.3898, 0.9864], ["Te", 0.4106, 0.3884, 0.1263], ["Mo", 0.9135, 0.0568, 0.0571], ["Te", 0.577, 0.7228, 0.9865], ["Te", 0.576, 0.7219, 0.1262], ["Mo", 0.7437, 0.2241, 0.0576], ["Te", 0.4109, 0.8912, 0.9855], ["Te", 0.4094, 0.8911, 0.1256], ["Mo", 0.9143, 0.5588, 0.0568], ["Te", 0.5792, 0.2248, 0.9878], ["Te", 0.5764, 0.2222, 0.1273], ["Mo", 0.0754, 0.8877, 0.0559], ["Te", 0.7449, 0.5609, 0.9899], ["Te", 0.7458, 0.5592, 0.1262], ["Mo", 0.0761, 0.3862, 0.0576], ["Te", 0.7444, 0.0563, 0.9886], ["Te", 0.7429, 0.0543, 0.1257], ["O", 0.7151, 0.2218, 0.71], ["O", 0.5195, 0.0375, 0.7712], ["O", 0.1354, 0.2086, 0.378], ["O", 0.7788, 0.0453, 0.5252], ["Al", 0.6978, 0.3408, 0.3248], ["Mg", 0.8584, 0.3876, 0.2412], ["Al", 0.0624, 0.3352, 0.6296], ["Mg", 0.6988, 0.145, 0.781], ["Mg", 0.5292, 0.0741, 0.6985], ["O", 0.3313, 0.9896, 0.6861], ["Al", 0.0357, 0.7387, 0.5938], ["Al", 0.2851, 0.3277, 0.6887], ["O", 0.163, 0.7792, 0.442], ["O", 0.3613, 0.976, 0.4803], ["O", 0.0161, 0.5362, 0.2684], ["Al", 0.6848, 0.9344, 0.6457], ["Al", 0.4088, 0.4741, 0.2964], ["Al", 0.4426, 0.5847, 0.7489], ["Mg", 0.3339, 0.8592, 0.4084], ["O", 0.8324, 0.3263, 0.3359], ["O", 0.5526, 0.2274, 0.4503], ["Al", 0.1112, 0.7872, 0.8063], ["Mg", 0.0206, 0.1654, 0.7465], ["Mg", 0.5293, 0.3831, 0.4085], ["O", 0.353, 0.6266, 0.4339], ["O", 0.0642, 0.6236, 0.8133], ["Mg", 0.215, 0.1009, 0.7396], ["O", 0.7574, 0.8346, 0.8096], ["O", 0.978, 0.2583, 0.5711], ["O", 0.9532, 0.1852, 0.3272], ["Al", 0.8275, 0.0994, 0.4591], ["Al", 0.9725, 0.0829, 0.3704], ["Al", 0.1913, 0.8935, 0.4882], ["Mg", 0.5917, 0.5084, 0.692], ["Al", 0.6174, 0.4892, 0.7958], ["O", 0.2833, 0.723, 0.2408], ["O", 0.0595, 0.515, 0.4837], ["O", 0.6843, 0.4529, 0.3628], ["O", 0.3175, 0.5458, 0.7905], ["O", 0.3853, 0.0297, 0.3859], ["O", 0.9914, 0.5986, 0.375], ["O", 0.0969, 0.8015, 0.7367], ["Mg", 0.1834, 0.2143, 0.4532], ["Mg", 0.2983, 0.3785, 0.8136], ["O", 0.1454, 0.8306, 0.2946], ["Mg", 0.3867, 0.5173, 0.4788], ["O", 0.9235, 0.7482, 0.6345], ["Mg", 0.5822, 0.0915, 0.3897], ["Mg", 0.9142, 0.8926, 0.6834], ["O", 0.4114, 0.9712, 0.2837], ["O", 0.7702, 0.5874, 0.8224], ["O", 0.2939, 0.1919, 0.6666], ["O", 0.212, 0.0513, 0.477], ["Mg", 0.6678, 0.2476, 0.8657], ["O", 0.9817, 0.9574, 0.3458], ["Mg", 0.2438, 0.668, 0.792], ["O", 0.4158, 0.4758, 0.6968], ["O", 0.2543, 0.3231, 0.2972], ["O", 0.7696, 0.3349, 0.7998], ["Mg", 0.9289, 0.4711, 0.6375], ["O", 0.7219, 0.149, 0.441], ["Al", 0.3661, 0.1106, 0.6423], ["O", 0.6556, 0.8305, 0.5931], ["O", 0.3302, 0.0492, 0.5796], ["O", 0.5758, 0.5644, 0.2741], ["O", 0.2473, 0.2549, 0.8695], ["O", 0.1014, 0.8334, 0.5416], ["Al", 0.3966, 0.0179, 0.8118], ["O", 0.1545, 0.4617, 0.3513], ["Al", 0.5206, 0.4232, 0.5322], ["O", 0.4731, 0.3976, 0.8249], ["O", 0.5543, 0.8551, 0.2427], ["O", 0.6309, 0.7777, 0.4839], ["O", 0.999, 0.0948, 0.8197], ["Al", 0.637, 0.2732, 0.5961], ["Al", 0.3022, 0.6071, 0.3685], ["Al", 0.7478, 0.3711, 0.7352], ["O", 0.4442, 0.3958, 0.3471], ["O", 0.2852, 0.7391, 0.3502], ["O", 0.5961, 0.6032, 0.7598], ["O", 0.4413, 0.5034, 0.5559], ["O", 0.3873, 0.2725, 0.5306], ["O", 0.7635, 0.6857, 0.5359], ["O", 0.7209, 0.0996, 0.8534], ["Mg", 0.3833, 0.2192, 0.8473], ["O", 0.054, 0.0463, 0.7059], ["Al", 0.6947, 0.5402, 0.2981], ["Al", 0.3802, 0.1157, 0.4423], ["O", 0.2776, 0.8514, 0.8171], ["Al", 0.8162, 0.1867, 0.3081], ["O", 0.565, 0.1967, 0.33], ["Mg", 0.9943, 0.6698, 0.302], ["O", 0.2924, 0.7421, 0.7152], ["Mg", 0.1824, 0.5381, 0.2476], ["O", 0.3466, 0.5244, 0.2374], ["O", 0.7282, 0.4288, 0.267], ["Mg", 0.8203, 0.8009, 0.3553], ["O", 0.6199, 0.1544, 0.5488], ["O", 0.8284, 0.3227, 0.5133], ["Al", 0.2658, 0.1179, 0.5401], ["O", 0.3061, 0.0876, 0.7945], ["O", 0.8212, 0.0079, 0.4051], ["O", 0.2852, 0.1198, 0.3149], ["O", 0.8382, 0.7533, 0.7383], ["Al", 0.2981, 0.2521, 0.3503], ["O", 0.628, 0.4088, 0.7395], ["Al", 0.0438, 0.6223, 0.4398], ["Al", 0.6443, 0.8863, 0.5328], ["O", 0.9859, 0.2642, 0.6867], ["Al", 0.4463, 0.7869, 0.6921], ["O", 0.8237, 0.1022, 0.7522], ["Al", 0.6962, 0.6759, 0.4762], ["O", 0.9298, 0.5709, 0.5754], ["O", 0.4104, 0.6047, 0.3274], ["O", 0.8885, 0.5681, 0.4662], ["Al", 0.1176, 0.3148, 0.3207], ["Al", 0.2802, 0.8165, 0.2926], ["O", 0.7918, 0.3137, 0.6126], ["O", 0.4018, 0.6795, 0.6408], ["O", 0.6587, 0.6133, 0.6338], ["Mg", 0.9664, 0.0907, 0.5483], ["Mg", 0.817, 0.0143, 0.8185], ["Mg", 0.8293, 0.5913, 0.3981], ["Mg", 0.8018, 0.7971, 0.5951], ["O", 0.2141, 0.2745, 0.7492], ["Mg", 0.4846, 0.7852, 0.4594], ["O", 0.6361, 0.4022, 0.5653], ["O", 0.8386, 0.6735, 0.3148], ["Al", 0.8498, 0.7549, 0.8081], ["Al", 0.806, 0.1997, 0.5729], ["O", 0.5, 0.8753, 0.5248], ["Mg", 0.0612, 0.3558, 0.4977], ["Mg", 0.2743, 0.3396, 0.5619], ["Mg", 0.7647, 0.5747, 0.5884], ["O", 0.6815, 0.0539, 0.3322], ["O", 0.1985, 0.3239, 0.6329], ["Mg", 0.5914, 0.0278, 0.2636], ["O", 0.7794, 0.7092, 0.4194], ["O", 0.681, 0.8201, 0.3352], ["Mg", 0.5194, 0.6372, 0.6086], ["Mg", 0.4493, 0.994, 0.5449], ["Al", 0.6753, 0.2254, 0.4854], ["Mg", 0.1007, 0.1045, 0.6347], ["Mg", 0.1242, 0.9674, 0.3133], ["Al", 0.8239, 0.1745, 0.6922], ["O", 0.0672, 0.3523, 0.2565], ["Mg", 0.9307, 0.6798, 0.7063], ["Al", 0.4064, 0.0869, 0.3218], ["Al", 0.6917, 0.7746, 0.746], ["Al", 0.2199, 0.8314, 0.6955], ["O", 0.5252, 0.7492, 0.7385], ["O", 0.1507, 0.7457, 0.6373], ["O", 0.5312, 0.9054, 0.4044], ["Al", 0.9175, 0.4902, 0.5156], ["O", 0.1491, 0.1475, 0.561], ["O", 0.001, 0.8226, 0.8321], ["O", 0.5487, 0.936, 0.6678], ["Mg", 0.2298, 0.6392, 0.6414], ["O", 0.7601, 0.1948, 0.247], ["O", 0.7813, 0.414, 0.8961], ["O", 0.4856, 0.1361, 0.8625], ["O", 0.9304, 0.975, 0.6079], ["O", 0.5586, 0.5044, 0.4701], ["O", 0.089, 0.4848, 0.6257], ["O", 0.7458, 0.8748, 0.691], ["Al", 0.6686, 0.929, 0.3709], ["O", 0.347, 0.232, 0.4163], ["O", 0.7738, 0.0956, 0.6306], ["Mg", 0.8846, 0.5092, 0.8328], ["O", 0.8678, 0.5002, 0.7012], ["Mg", 0.5581, 0.7186, 0.2856], ["Mg", 0.0025, 0.4695, 0.3394], ["O", 0.9903, 0.175, 0.4708], ["O", 0.2259, 0.3698, 0.4928], ["O", 0.5288, 0.198, 0.6449], ["H", 0.3436, 0.4767, 0.2073], ["H", 0.5801, 0.8506, 0.2079], ["H", 0.0688, 0.2949, 0.2313], ["H", 0.3717, 0.7532, 0.2328], ["H", 0.7419, 0.4627, 0.9047], ["H", 0.6443, 0.0327, 0.8682], ["H", 0.026, 0.034, 0.8257], ["H", 0.1593, 0.1921, 0.8666]]}, "definitions": "The barrier for holes is the channel's valence edge less the insulator's, and that for electrons is the insulator's conduction edge less the channel's. By our own rule, the glass's valence edge passes over one filled level for every 20 anions, which in oxides usually puts it 0.2 to 0.7 eV under the highest, and with nitrogen can put it further. Its conduction edge passes over up to as many empty levels that are spread over fewer than ten atoms.", "run_times": ["r²SCAN and HSE06 on the channel in our DFT code, 2 runs (3 to 12 atoms): 17 to 235 s each on 16 vCPUs (AMD EPYC, Intel Xeon).", "melt, quench and vibrations of the glass with PET-MAD, 6 runs (126 atoms): 1,269 to 2,663 s each on 4 vCPUs (AMD EPYC, Intel Xeon).", "r²SCAN relaxation of the glass in our DFT code, 6 runs (126 atoms): 90 to 244 s each on 16 vCPUs (AMD EPYC, Intel Xeon).", "levels of the glass in our DFT code, once with HSE06 and twice with dielectric-dependent PBE0, 6 runs (126 atoms): 185 to 324 s each on 16 vCPUs (AMD EPYC).", "melt and quench of the film with PET-MAD, 16 runs (183 atoms): 3,259 to 4,164 s each on 4 vCPUs (AMD EPYC).", "relaxation of the sheet on the film with PET-MAD and D3, 16 runs (219 atoms): 639 to 955 s each on 4 vCPUs (AMD EPYC).", "r²SCAN+rVV10 relaxation of the stack in our DFT code, 16 runs (219 atoms): 109 to 239 s each on 16 vCPUs (AMD EPYC, Intel Xeon)."]}